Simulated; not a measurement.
{"formula": "Bi5Nb3O15", "space_group": "Pnc2", "property": "point defect", "of": {"defect": "Bi vacancy", "site": ["Bi", "2a", 0, 0, 0]}, "method": {"name": "r²SCAN+rVV10 supercell at one k-point, searched from several starting structures in PBEsol, corrected for its size, and set against HSE06's band edges", "program": "VASP 6.6.1, with our DFT code for the band edges and the permittivity, and pydefect 0.10.1 for the correction", "known_error": "This sort of defect wasn't checked systematically, but donors' levels deeper than 0.1 eV were 0.4 eV from measured ones on average, and anion vacancies' 0.6 eV; formation energies were 0.5 eV off for Schottky and Frenkel pairs, nearly all in halides, and a like calculation of neutral oxygen vacancies was 0.8 eV off."}, "notes": ["The band edges are HSE06's, by our DFT code, 2.6 eV apart. Aligned by the mean electrostatic potential, HSE06's valence-band top lies 0.55 eV below r²SCAN+rVV10's, and its conduction-band bottom 0.31 eV above r²SCAN+rVV10's, whose gap is 1.70 eV with the supercell's settings. These values leave out spin–orbit coupling, which widens the ground state's gap by 0.09 eV. Unless it is said below, a deep level stays put while those edges move, so its depth changes by that edge's shift.", "The remaining notes are on the crystal's structure and ground state.", "The gap in r²SCAN+rVV10 is typically 20 to 30% too narrow, by our tests."], "caution": "Some of these results are doubtful; see the notes after them.", "structure": {"cell": {"a": 21.428, "b": 5.459, "c": 5.53}, "sites": [["Bi", "2a", 0, 0, 0], ["Bi", "4c", 0.257, 0.0097, 0.0581], ["Bi", "4c", 0.3765, 0.5206, 0.0155], ["Nb", "2b", 0.5, 0, 0.0751], ["Nb", "4c", 0.1093, 0.0004, 0.5808], ["O", "2a", 0, 0, 0.6177], ["O", "4c", 0.0904, 0.771, 0.8681], ["O", "4c", 0.0885, 0.2445, 0.853], ["O", "4c", 0.1919, 0.0082, 0.5864], ["O", "4c", 0.3063, 0.7496, 0.3251], ["O", "4c", 0.3084, 0.2444, 0.3134], ["O", "4c", 0.4117, 0.5922, 0.6356], ["O", "4c", 0.4804, 0.2458, 0.3635]], "relaxed_in": "r²SCAN+rVV10", "starting_structure": "a calculated one from the Materials Project"}, "values": {"stable_charges": null, "transition_levels": null, "formation_energy_with_fermi_level_at_valence_band_top_eV": null, "formation_energy_with_fermi_level_in_mid_gap_eV": null}, "ground_state": {"method": "r²SCAN+rVV10", "program": "our DFT code", "energy_above_hull_meV_per_atom": 14, "magnetic_order": "none"}, "notes_on_the_results": {"notes": ["By its imaginary polar vibration the perfect crystal would distort at 0 K, and these numbers are for the undistorted form.", "Charges from +1 to −3 were calculated, in a supercell of 184 atoms whose images lie 11.1 Å apart. There, at one mean-value k-point, away from Γ, VASP relaxed 44 defect structures with PBEsol, and then, with r²SCAN+rVV10, the best at each charge that the defect held. A relaxation stops, often at its first step in the second functional, once it is predicted to gain under 4 meV more in the first or 8 meV in the second, and that gain is counted. One that runs out of steps may have up to 50 meV left. The size correction (after Kumagai and Oba) uses a static permittivity taken as 26 to over 200 by axis. In our DFT code's perturbation theory with r²SCAN a polar vibration is imaginary, at 133i cm⁻¹, so the crystal has no static permittivity of its own, and that vibration is taken as real and very soft. Of two sites it is on the one that is lowest at a charge of −3, by 4.69 eV in PBEsol. Its other charges were started only there, and on another site its levels may differ.", "The defect's levels aren't settled, since at a charge of +1 and −1 the whole cell rearranged. Started from the same rearrangement, the perfect supercell falls by 1.88 eV in PBEsol, so at the search's rough settings the crystal itself isn't stable.", "The study goes on without counting those runs of the defect, so none of the numbers below is settled. That leaves no calculated state at a charge of +1 and −1, though one there may be stable. It may lie far lower, so any formation energy below may be far too high, and any charge beyond those that were calculated is a guess. Started from the distortion around one of the defect's states, the perfect supercell falls by 1.88 eV in PBEsol, and each state's energy may hold a gain of that kind. As the Fermi level rises through the gap, the defect's charge goes from 0 to −1, then −2, then −3. (0/−1) isn't settled: at a charge of 0, a further hole may well be held like the one before it, but this method can't show by how much. (−1/−2) isn't settled: at a charge of −1, a state that holds its hole may be missing. (−2/−3) isn't settled: at a charge of −2, the search for a trapped hole found only one that has at most a quarter of its orbital on any one atom, and whose depth this method can't give. It isn't known whether the defect can turn positive.", "At a charge of −3, its 5 nearest O (at first 2.11 to 2.46 Å away) move by up to 0.6 Å outwards and 0.1 Å inwards.", "Formation energy, not settled: 0.06 eV with the Fermi level in mid-gap (3.75 eV or less at the valence-band top and −3.78 eV at the conduction-band bottom), under the conditions of growth that favour the defect most, with a chemical potential, counted from the element at 0 K, of −1.78 eV for Bi, in equilibrium with O₂ gas at 1000 K and 1 bar, solid Bi₄Nb₂O₁₁ (structure by analogy) and solid BiNbO₄ from the Materials Project. Under the conditions that favour it least, it costs 1.78 eV more. Where the energy is below zero, the defect would form until it had moved the Fermi level. These energies put the crystal 14 meV per atom above its competing phases of other formulas, which is within the functional's error, so it is taken as level with them, which narrows the chemical potentials' range or fixes them.", "At a charge of +1 at least one starting structure didn't settle, or rearranged the whole cell, and is left out. It didn't settle on every site, so a lower one may have been missed. At a charge of −1 or above, the vacancy's holes can bond the anions around it in many ways. So further starting structures brought those anions together, or moved one towards the empty site. The most promising new structures, if any, were also relaxed in r²SCAN+rVV10, and count where it finds them clearly lower. A still lower one isn't ruled out.", "These further numbers aren't settled. States at a charge of +1 and −1 aren't counted, since the whole cell rearranged. If they are counted, then by r²SCAN+rVV10's own states, at +1, −1 and −3, (+1/−3) lies 0.70 eV above the valence-band top, and the uncounted state at a charge of −1 misses being stable by 0.23 eV. A rearranged cell's energy may include the 1.88 eV that the perfect supercell gains too. At a charge of −2 the search for a trapped hole found one that is bound by 0.18 eV, but only 22% of it lies on its leading atom. The distortion that traps the hole costs 0.70 eV, so that its light would peak at 1.68 eV."]}, "run_times": {"this_property": ["Our DFT code, r²SCAN single point (46 atoms, 16 k-points): 37 s on 4 vCPUs (AMD EPYC).", "Our DFT code, r²SCAN single point (46 atoms, 64 k-points): 38 s on 16 vCPUs (AMD EPYC).", "Our DFT code, r²SCAN single point with band energies, 2 runs (46 atoms, 16 k-points): 26 s (bands at 10 k-points) and 49 s (bands at 50 k-points) on 16 vCPUs (AMD EPYC).", "Our DFT code, r²SCAN single point with band energies (46 atoms, 36 k-points, bands at 4 k-points): 58 s on 4 vCPUs (Intel Xeon 6975P-C).", "Our DFT code, HSE06 single point with band energies (46 atoms, 18 k-points, bands at 2 k-points): 6.9 min on 32 vCPUs (AMD EPYC).", "Our DFT code, r²SCAN DFPT Γ-point phonons, permittivity and Born charges with their ground state (46 atoms, 24 k-points, further k-points of its own for the field's response): 6.6 min on 16 vCPUs (AMD EPYC).", "pydefect, finite-size charge corrections, 50 runs: 4 to 42 s each on 4 vCPUs (AMD EPYC), summing to 6.3 min.", "Its runs, timed or not, include those on the perfect crystal, and any on an element, but not those behind its hull of competing phases."]}}